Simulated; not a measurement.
{"step": "N2H4* → 2 NH2*", "covered_by": "F*, 12 in the cell, or 11.8 a nm²", "face": "Ru(0001)", "about": "Part of a network of reactions for the thermal atomic layer deposition of Ru on itself. The slab was cut from the crystal at rev-vdW-DF2's lattice (a = 2.711, c = 4.276 Å), and is 6.4 Å thick, with its lowest 50% of atoms held. In rev-vdW-DF2's tests of this slab with Cl, CO and an adatom, a finer k-mesh than the energies' moved an energy of adsorption by up to 0.01 eV (0.5%), a wider cell (where the site was the same) by 0.01 eV (0.6%), and more held layers by 0.07 eV (3.3%), where the percentages are of those energies' mean size.", "method": "Plane-wave PAW DFT in our DFT code. rev-vdW-DF2 made the structures and vibrations, from starts that learned potentials proposed, and r²SCAN+rVV10, optB88-vdW and RPBE are single points on those structures. optB88-vdW is close kin to rev-vdW-DF2, so their agreement shows little. RPBE has no dispersion, so it binds large fragments too weakly, to the slab and to each other. A star marks what is adsorbed. Energies are electronic, with no zero-point energy unless they say so. PET-MAD ran with D3 dispersion. The slab is Ru64, with its lowest 32 atoms held, in a cell of 1.02 nm² by 22.5 Å, with a dipole correction. Its k-mesh is 2×2 shifted for structures and 3×3 shifted for energies, which are extrapolated from a Gaussian smearing of 0.2 eV. Each energy had a search for lower electronic states. rev-vdW-DF2's also tested for a magnet, and the other methods have spin only where it found one. In a bond or a structure the slab's atoms are marked (s) and the layer's (l), and z is from the slab's highest atom under the layer alone. Atoms count as bonded within 1.22 times the sum of their covalent radii plus 0.1 Å, and hollows of different stacking aren't told apart. Wavenumbers are with the slab held still, so by the reduced mass the stretch of a bond to one of its atoms is too low, by up to about half where that atom is much the lighter. The layer is held still too, so the stretch of a heavy atom's bond to one of its light atoms can be several times too low. The layer's copies are spectators, and whatever the equation names is added to them. Every structure has that same count, which stay whole on the slab but are arranged anew, and its energy is taken against the layer alone, as its own search arranged it, which needn't be the lowest way. What is added can squeeze the spectators into the rest of a small cell, which can cost more than on a wide face at this coverage. Only a metal atom that is added, bare or in a complex, may bond to spectators, and not if one of its ligands is their like. Any other bond to one counts as another species, and so as another step. Whether such a layer would form, or last at a process's temperature, isn't tested here. Each reactant and product is at its lowest found, in a cell of its own with the whole layer.", "the_layer_alone_in_rev-vdW-DF2": {"copies_by_their_bonds": {"F to 3 Ru": 8, "F to 1 Ru": 4}}, "search": "The learned potential PET-MAD began 18 scans and 40 guesses with the bonds half made, tried tops in 64 further arrangements of the spectators, and refined the lowest. DFT tried 3 of its lowest paths, and a lower one may exist. Moves between sites, of the spectators too, are taken to be faster than the step.", "known_errors": ["Against 15 barriers of small molecules on Ru, Rh, Ir and NiAl, derived from measurements (three are those of functionals that match molecular beams, one of them RPBE), the mean absolute error was 0.41 eV (46% of the mean size) in rev-vdW-DF2, 0.50 (55%) in r²SCAN+rVV10, 0.35 (39%) in optB88-vdW and 0.16 (18%) in RPBE. On average rev-vdW-DF2 put the 7 from the gas 0.56 eV (77%) too low, the 5 splittings on the surface 0.29 eV (31%) too low and the 3 recombinations 0.28 eV (22%) too high. In rev-vdW-DF2, 29 differences between them of over 0.2 eV (0.87 on average) were 58% off, and 86% had the right sign. So rev-vdW-DF2 missed our pass mark (0.2 eV and 25%, with differences under 50% off and 85% right in sign). RPBE met it. Trends between faces are barely tested. No measured case had a halogen, a precursor or a large ligand, or was on Mo or a silicide.", "That check is of clean faces. Among spectators only two values were checked, water's binding among O on Ru and CO's barrier to burning among O on Rh (with 0.44 of a layer, against the measured 0.5), and the mean absolute error was 0.18 eV (20% of the mean size) in rev-vdW-DF2, 0.33 (37%) in r²SCAN+rVV10, 0.18 (21%) in optB88-vdW and 0.27 (30%) in RPBE. These are too few for a pass.", "A lower arrangement may exist. A fragment that is no step's reactant has seldom had such a start.", "Of 161 random states and tops on covered faces, a search twice as long from another seed found one lower by over 0.1 eV for 29 (18%), by 1.12 eV at most, and only a higher one for 25. It found one for 1 of the 2 that had none.", "In 14 random cases with no spin in the narrower cells, VASP's r²SCAN+rVV10 gave the saddles' heights over their two ends within 0.008 eV of this program's on average (1.0% of their mean size), and 0.04 eV at worst."], "outcome": "The top is a saddle that was converged on DFT's forces, with a negative curvature along its mode. DFT relaxations from its two sides gave the structures before and after it. Those could stop at 0.05 eV/Å, so either may be a shelf and no true minimum.", "top_above_the_reactants_eV": {"covered": {"rev-vdW-DF2": 1.6, "r²SCAN+rVV10": 1.76, "optB88-vdW": 1.56, "RPBE": 1.69, "range": "0.20 eV, 12% of their mean size (0.20 eV without RPBE)"}, "clean": {"rev-vdW-DF2": 0.31, "r²SCAN+rVV10": 0.4, "optB88-vdW": 0.26, "RPBE": 0.29}}, "top_above_the_free_molecule_eV": {"covered": {"rev-vdW-DF2": -1.49, "r²SCAN+rVV10": -1.51, "optB88-vdW": -1.47, "RPBE": -0.11, "range": "1.40 eV, 122% of their mean size (0.04 eV without RPBE)", "signs": "agree"}, "clean": {"rev-vdW-DF2": -1.43, "r²SCAN+rVV10": -1.51, "optB88-vdW": -1.41, "RPBE": -0.49}}, "top_above_the_products_eV": {"covered": {"rev-vdW-DF2": 1.27, "r²SCAN+rVV10": 1.73, "optB88-vdW": 1.17, "RPBE": 1.06, "range": "0.67 eV, 51% of their mean size (0.56 eV without RPBE)"}, "clean": {"rev-vdW-DF2": 1.96, "r²SCAN+rVV10": 2.16, "optB88-vdW": 1.94, "RPBE": 1.89}}, "reaction_energy_eV": {"covered": {"rev-vdW-DF2": 0.34, "r²SCAN+rVV10": 0.03, "optB88-vdW": 0.39, "RPBE": 0.63, "range": "0.60 eV, 173% of their mean size (0.36 eV without RPBE)", "signs": "too near zero to tell"}, "clean": {"rev-vdW-DF2": -1.65, "r²SCAN+rVV10": -1.76, "optB88-vdW": -1.67, "RPBE": -1.59}}, "rise_of_the_top_from_the_clean_face_eV": {"rev-vdW-DF2": -0.06, "r²SCAN+rVV10": 0.01, "optB88-vdW": -0.05, "RPBE": 0.38, "range": "0.44 eV, 352% of their mean size (0.07 eV without RPBE)", "signs": "differ, but only by RPBE's"}, "rates": {"about": "By transition-state theory, at kT/h over the highest in free energy of the top and the two sides, with no tunnelling, diffusion or count of equivalent paths. Where two fragments meet, a constant is per site, and is to be multiplied by both coverages. The adsorbate's atoms vibrate harmonically on a rigid slab, with imaginary modes and those under 50 cm⁻¹ raised to that, which understates the entropy of what is loosely bound. They leave out the layer's own vibrations and the entropy of its arrangements.", "°C": [200, 300, 400], "forward": {"rev-vdW-DF2_zero_point_change_to_the_top_eV": -0.19, "rev-vdW-DF2_prefactor_over_the_top_at_300_°C_per_s": "1.9e+13", "log10_rate_constant_per_s": {"rev-vdW-DF2": [-2.0, 0.8, 2.8], "r²SCAN+rVV10": [-3.6, -0.5, 1.6], "optB88-vdW": [-1.5, 1.2, 3.1], "RPBE": [-2.9, 0.0, 2.1], "range": [2.1, 1.7, 1.5], "range_without_RPBE": [2.1, 1.7, 1.5]}}, "backward": {"rev-vdW-DF2_zero_point_change_to_the_top_eV": -0.1, "rev-vdW-DF2_prefactor_over_the_top_at_300_°C_per_s": "2.9e+13", "log10_rate_constant_per_s": {"rev-vdW-DF2": [0.9, 3.2, 4.8], "r²SCAN+rVV10": [-4.0, -0.8, 1.4], "optB88-vdW": [2.0, 4.1, 5.6], "RPBE": [3.1, 5.1, 6.4], "range": [7.1, 5.9, 5.0], "range_without_RPBE": [6.0, 4.9, 4.2]}}, "from_the_gas": {"about": "Of an ideal gas that is trapped at every collision, and then either leaves or takes this step, on 15 sites a nm². It assumes a free way to where the path begins, which may be a ready hole in the layer, so the real chance may be orders of magnitude lower.", "collisions_per_site_and_s_at_10_Pa": [14000.0, 13000.0, 12000.0], "log10_chance_per_collision_if_the_way_in_is_free": {"rev-vdW-DF2": [0.0, 0.0, 0.0], "r²SCAN+rVV10": [0.0, 0.0, 0.0], "optB88-vdW": [0.0, 0.0, 0.0], "RPBE": [-3.1, -3.3, -3.4], "range": [3.1, 3.3, 3.4], "range_without_RPBE": [0.0, 0.0, 0.0]}}}, "in_rev-vdW-DF2": {"apart": {"N2H4*": "N to 1 Ru (×2)", "NH2*": "N to 2 Ru"}, "along_the_path": {"before": {"eV_against_the_top_on_the_structures_mesh": -1.46, "parting_N1–N4_Å": 1.46, "bonded": "N to 1 Ru (×2)"}, "top": {"eV_against_the_top_on_the_structures_mesh": 0.0, "parting_N1–N4_Å": 3.14, "bonded": "N to 1 Ru (×2)"}, "after": {"eV_against_the_top_on_the_structures_mesh": -0.45, "parting_N1–N4_Å": 3.73, "bonded": "N to 2 Ru; N to 1 Ru"}}, "at_the_top": {"bonds_to_the_slab_Å": {"N1–Ru(s)": [1.92], "N4–Ru(s)": [1.88]}, "own_bonds_Å": {"N1–H2": 1.03, "N1–H3": 1.03, "N4–H5": 1.03, "N4–H6": 1.03}, "bader_charge_e": 0.02, "bader_charges_e": {"N1": -0.98, "H2": 0.48, "H3": 0.46, "N4": -0.87, "H5": 0.45, "H6": 0.47}, "work_function_eV": {"the_layer_alone": 7.5, "with_it": 6.96}, "wavenumbers_cm-1": "102i 234 270 338 368 453 580 612 662 700 775 819 1404 1418 3170 3211 3341 3362", "to_the_nearest_spectators_Å": ["H2–F(l) 1.71", "H6–F(l) 1.91", "H3–F(l) 1.92"], "structure_Å": "N1 0.00 0.00 1.81; H2 0.27 0.86 2.32; H3 0.04 -0.89 2.32; N4 -3.14 0.14 1.89; H5 -2.68 0.89 2.43; H6 -3.62 -0.60 2.42; Ru(s) -0.53 0.11 -0.03; Ru(s) -3.17 0.11 0.01; F(l) 0.75 2.43 1.87; F(l) -4.82 -1.98 1.87; F(l) 0.92 -2.52 1.85"}}, "doubts": ["The barrier to getting through the layer from the gas has no estimate here, and may be what limits this step."], "run_times": ["a search for a fragment's layers with the learned potential PET-MAD (88 atoms): 1,569 s on 16 vCPUs (AMD EPYC).", "anneals by molecular dynamics, and relaxations with a learned potential, and not DFT (76 atoms): 120 s on one shared H100.", "relaxations with a learned potential, and not DFT (76 atoms): 2 s on one shared H100.", "rev-vdW-DF2 relaxation of a slab in our DFT code, 4 runs (76 atoms): 44 to 110 s each on 16 vCPUs (AMD EPYC).", "rev-vdW-DF2 single point on a slab in our DFT code, with a search for lower electronic states, 3 runs (76 to 82 atoms): 32 to 326 s each on 16 vCPUs (AMD EPYC, Intel Xeon).", "a search for a fragment's poses with the learned potential PET-MAD (70 atoms): 143 s on 16 vCPUs (AMD EPYC).", "a search for a step's saddles with the learned potential PET-MAD, 2 runs (70 to 82 atoms): 854 to 1,221 s each on 16 vCPUs (AMD EPYC, Intel Xeon).", "a search for a fragment's poses among spectators with the learned potential PET-MAD (82 atoms): 306 s on 16 vCPUs (AMD EPYC).", "rev-vdW-DF2 search for a saddle and its ends in our DFT code, with the learned potential PET-MAD choosing the steps (82 atoms): 1,196 s on 16 vCPUs (AMD EPYC).", "r²SCAN+rVV10 single point on a slab in our DFT code, with a search for lower electronic states, 2 runs (76 to 82 atoms): 122 to 352 s each on 16 vCPUs (AMD EPYC, Intel Xeon).", "optB88-vdW single point on a slab in our DFT code, with a search for lower electronic states, 2 runs (76 to 82 atoms): 39 to 49 s each on 16 vCPUs (AMD EPYC).", "RPBE single point on a slab in our DFT code, with a search for lower electronic states, 2 runs (76 to 82 atoms): 35 to 92 s each on 16 vCPUs (AMD EPYC, Intel Xeon).", "rev-vdW-DF2 force constants of an adsorbate by finite differences in our DFT code (82 atoms): 848 s on 16 vCPUs (Intel Xeon)."]}